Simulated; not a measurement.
{"formula": "Ca2Ag2Ga", "space_group": "Immm", "property": "relaxed structure and formation energy", "method": {"name": "r²SCAN", "program": "dft", "known_error": "On alloys and other crystals with few anions or none in our tests, it missed measured formation enthalpies by 0.05 eV per atom and volumes by 1.5% on average. Its competing phases and elements may have used any of our builds. Put on one zero, their energies agreed within 0.13 meV per atom in nine of ten, but about one magnetic run in fifty ended in another state."}, "notes": ["A learned potential took the relaxation's first steps, and DFT finished it. No distortion of lower symmetry was looked for, except any that an order of spins or orbitals brings, so the crystal may be unstable against one.", "The hull is built from a list of measured and predicted phases of these elements, in the same method. Most of those were relaxed by a learned potential and then loosely by DFT, which in a few left the potential's cell as it was.", "In our tests the cohesive energies of 22 transition metals missed by 0.4 eV per atom on average, and a compound carries its elements' errors in proportion.", "The states at the Fermi level are averaged over about 0.1 eV.", "The formation energy is relative to fcc Ca, fcc Ag and α-Ga.", "Our list of phases has no other structure of this formula, so none was compared."], "structure": {"cell": {"a": 4.484, "b": 5.788, "c": 9.083}, "sites": [["Ca", "4i", 0, 0, 0.3029], ["Ag", "4g", 0, 0.2585, 0], ["Ga", "2b", 0, 0.5, 0.5]], "relaxed_in": "r²SCAN", "before_relaxation": {"source": "a guess, made by putting other elements into another crystal's structure, and relaxing or resizing it with learned potentials", "space_group": "Immm", "cell": {"a": 4.519, "b": 5.743, "c": 9.138}, "sites": [["Ca", "4i", 0, 0, 0.3054], ["Ag", "4g", 0, 0.255, 0], ["Ga", "2b", 0, 0.5, 0.5]]}}, "values": {"formation_energy_eV_per_atom": -0.376, "energy_above_hull_meV_per_atom": 24, "cohesive_energy_eV_per_atom": 2.93, "band_gap_eV": 0.0, "states_at_fermi_level_per_eV_per_atom": 0.4, "unenhanced_sommerfeld_coefficient_mJ_per_K2_per_mol_of_atoms": 0.93, "density_g_per_cm3": 5.15, "volume_Å3_per_atom": 23.57, "magnetic_order": "none", "dimensions_of_bonding": 3, "is_polar": false, "nearest_neighbours_Å": {"Ag–Ga": 2.7, "Ca–Ag": 3.13}, "neighbours": {"Ca": "6 Ag (2 at 3.13 and 4 at 3.19 Å), 4 Ga (2 at 3.40 and 2 at 3.55 Å) and 5 Ca (1 at 3.58 and 4 at 3.79 Å)", "Ag": "2 Ga at 2.70 Å, 2 Ag at 2.80 and 2.99 Å and 6 Ca (2 at 3.13 and 4 at 3.19 Å)", "Ga": "4 Ag at 2.70 Å and 8 Ca (4 at 3.40 and 4 at 3.55 Å) [distorted icosahedron]"}, "lowest_mixture_of_other_formulas": [{"formula": "CaAgGa", "space_group": "Imm2", "share_of_atoms": 0.6, "formation_energy_eV_per_atom": -0.464, "structure_is_by_analogy": true}, {"formula": "CaAg", "space_group": "Cmcm", "share_of_atoms": 0.4, "formation_energy_eV_per_atom": -0.306, "structure_is_from": "the Materials Project"}], "energy_above_that_mixture_meV_per_atom": 24}, "notes_on_the_results": {"notes": ["The relaxed crystal is itself among the listed phases, one built by analogy with a form of Ca₂Cu₂Ga.", "No lower state came from starting with parallel spins."]}, "run_times": {"relaxation_and_ground_state": ["The learned potential PET-MAD, first guess at the structure, which DFT may not use (5 atoms): 13 s on 4 vCPUs (AMD EPYC).", "r²SCAN single point, 5 runs (5 atoms): from 8 s (784 k-points) to 14 s (256 k-points, spin-polarised, light settings) on 4 vCPUs (AMD EPYC), summing to 52 s.", "r²SCAN relaxation (5 atoms, 320 k-points, 5 steps): 19 s on 4 vCPUs (AMD EPYC).", "r²SCAN relaxation (5 atoms, 784 k-points, 5 steps): 11 s on 16 vCPUs (AMD EPYC).", "r²SCAN single point with band energies (5 atoms, 432 k-points, bands at 322 k-points): 30 s on 4 vCPUs (AMD EPYC).", "Together these used 11 vCPU-minutes."]}}